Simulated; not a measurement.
{"formula": "Ba2Au6AlBi", "space_group": "R-3m", "property": "Bader charges", "method": {"name": "r²SCAN, with Bader's analysis of the density", "program": "our DFT code", "known_error": "In our tests on over 100 crystals, our DFT code's and VASP's mean charges of an element differed by 0.01 e in the median, and by about 0.3 e at most, in perchlorates, where our DFT code's match a calculation with all the electrons."}, "notes": ["Sites are numbered by element in the order of the structure's list, and are given only where an element's atoms differ by 0.05 e or more.", "A Bader charge is not an oxidation state: in a salt it's usually smaller, and in an alloy it also counts how the atoms share the space.", "Our own script averages the atoms' charges, and gives any maximum of the density on a bond between two like atoms of a non-metal or metalloid to those atoms.", "Electrons between the atoms, as in an electride, count as an atom's unless the density has a maximum there.", "The values leave out spin–orbit coupling."], "values": {"mean_charges_e": {"Ba": 1.41, "Au": -0.81, "Al": 2.04, "Bi": 0.02}, "charges_of_unlike_sites_e": {"Al1": 2.07, "Al2": 2.01}, "mean_basin_volumes_Å3": {"Ba": 28.5, "Au": 27.4, "Al": 5.9, "Bi": 31.2}}, "structure": {"cell": {"a": 6.806, "c": 38.674}, "sites": [["Ba", "6c", 0, 0, 0.1122], ["Ba", "6c", 0, 0, 0.2787], ["Au", "18h", 0.1352, 0.8648, 0.1922], ["Au", "18h", 0.1401, 0.8599, 0.6415], ["Al", "3a", 0, 0, 0], ["Al", "3b", 0, 0, 0.5], ["Bi", "6c", 0, 0, 0.4221]], "relaxed_in": "r²SCAN", "starting_structure": "a calculated one from the Alexandria database"}, "ground_state": {"method": "r²SCAN", "program": "our DFT code", "energy_above_hull_meV_per_atom": 71, "magnetic_order": "none"}, "run_times": {"this_property": ["Our DFT code, r²SCAN single point with Bader charges (20 atoms, 242 k-points): 31 s on 16 vCPUs (Intel Xeon)."]}}